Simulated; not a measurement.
{"formula": "Ag6GeO4(SO4)", "space_group": "I4_1/amd", "property": "plasma frequency and Fermi velocity", "method": {"name": "r²SCAN", "program": "The DFT code and BoltzTraP2 26.3.1", "known_error": "In our tests on 28 metals, its plasma frequencies missed the measured ones by 13% in the median and were mostly too high, most of all in the magnets Fe and FeSn, at 1.7 and 2.6 times the measured."}, "notes": ["BoltzTraP2 interpolated the bands from 148 irreducible k-points. The sums over the Fermi surface are at 300 K, without spin–orbit coupling. The plasma frequency is Drude's, unscreened. All electrons are taken to have one mean free path λ, which isn't calculated. Correlations that make electrons heavier are left out.", "The remaining notes are on the crystal's structure and ground state.", "r²SCAN puts Cu's and Ag's filled d levels too high, so such a compound's gap is typically 0.8 to 1.5 eV too narrow, and can close."], "caution": "Some of these results are doubtful; see the notes after them.", "values": {"plasma_frequency_eV": 0.24, "rms_fermi_velocity_1e5_m_per_s": 1.38, "resistivity_times_mean_free_path_1e-16_ohm_m2": null, "lowest_plasma_frequency_eV": 0.24, "highest_plasma_frequency_eV": 0.25, "resistivity_times_mean_free_path_along_best_axis_1e-16_ohm_m2": null, "resistivity_times_mean_free_path_along_worst_axis_1e-16_ohm_m2": null}, "structure": {"origin_choice": 2, "cell": {"a": 6.981, "c": 18.296}, "sites": [["Ag", "8e", 0, 0.25, 0.1076], ["Ag", "16f", 0.2096, 0, 0], ["Ge", "4a", 0, 0.75, 0.125], ["S", "4b", 0, 0.25, 0.375], ["O", "16h", 0, 0.0413, 0.8209], ["O", "16h", 0, 0.0758, 0.4217]], "relaxed_in": "r²SCAN", "starting_structure": "a measured one from the Crystallography Open Database"}, "ground_state": {"method": "r²SCAN", "program": "dft", "energy_above_hull_meV_per_atom": 0, "magnetic_order": "none"}, "notes_on_the_results": {"notes": ["The plasma frequency is 0.24 eV in the ab plane and 0.25 along c, with a root mean square of 0.24.", "The resistivity times λ is 1200 × 10⁻¹⁶ Ω m² in the ab plane and 1300 along c, with a harmonic mean of 1300. A product of over 999 isn't given as a value, since it is only rough, and the k-mesh's noise can make it far too low.", "In this method it has few carriers, whose number rests on a slight overlap of the bands, so these figures are only rough."]}, "run_times": {"this_property": ["r²SCAN single point with band energies, 5 runs (32 atoms, 147 k-points): from 18 s (bands at 60 k-points) to 3.6 min (bands at 320 k-points) on 16 vCPUs, summing to 5.9 min.", "BoltzTraP2, band interpolation and Boltzmann transport, 3 runs (32 atoms, 3 bands): from 2 s (27 irreducible k-points) to 2 s (148 irreducible k-points) on 4 vCPUs (Intel Xeon), summing to 6 s.", "Together these used 95 vCPU-minutes."]}}